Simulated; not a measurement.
{"formula": "Ag3(AsO4)2", "space_group": "P-1", "property": "Bader charges", "method": {"name": "r²SCAN, with Bader's analysis of the density", "program": "our DFT code", "known_error": "In our tests on over 100 crystals, our DFT code's and VASP's mean charges of an element differed by 0.01 e in the median, and by about 0.3 e at most, in perchlorates, where our DFT code's match a calculation with all the electrons."}, "notes": ["Sites are numbered by element in the order of the structure's list, and are given only where an element's atoms differ by 0.05 e or more.", "A Bader charge is not an oxidation state: in a salt it's usually smaller, and in an alloy it also counts how the atoms share the space.", "Our own script averages the atoms' charges, and gives any maximum of the density on a bond between two like atoms of a non-metal or metalloid to those atoms.", "Electrons between the atoms, as in an electride, count as an atom's unless the density has a maximum there.", "The remaining notes are on the crystal's structure and ground state.", "Without a U, r²SCAN can turn an insulating oxide or halide with moments into a metal.", "r²SCAN can give a metal moments that are too large, or that the real one lacks, and can choose the wrong order."], "structure": {"cell": {"a": 5.012, "b": 5.919, "c": 6.826, "alpha": 73.35, "beta": 83.82, "gamma": 69.9}, "sites": [["Ag", "1a", 0, 0, 0], ["Ag", "2i", 0.276, 0.2434, 0.3229], ["As", "2i", 0.3778, 0.3307, 0.7804], ["O", "2i", 0.2052, 0.6266, 0.6639], ["O", "2i", 0.2301, 0.22, 0.0155], ["O", "2i", 0.291, 0.6805, 0.1683], ["O", "2i", 0.3681, 0.1298, 0.6482]], "relaxed_in": "r²SCAN", "starting_structure": "a calculated one from the Open Quantum Materials Database"}, "values": {"mean_charges_e": {"Ag": 1.08, "As": 2.77, "O": -1.1}, "charges_of_unlike_sites_e": {"Ag1": 1.2, "Ag2": 1.02, "O1": -1.12, "O2": -1.07, "O3": -1.08, "O4": -1.11}, "mean_basin_volumes_Å3": {"Ag": 17.2, "As": 7.8, "O": 14.4}}, "ground_state": {"method": "r²SCAN", "program": "our DFT code", "energy_above_hull_meV_per_atom": 40, "magnetic_order": "ferromagnetic"}, "run_times": {"this_property": ["Our DFT code, r²SCAN single point with Bader charges (13 atoms, 640 k-points, spin-polarised): 79 s on 16 vCPUs (AMD EPYC)."]}}